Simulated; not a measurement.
{"formula": "HfZrAs2Te2", "space_group": "Imm2", "property": "surface energy and work function", "of": {"face": "(0 1 1)", "terminations": ["Te, with As at 0.39 Å and Hf at 0.88 Å beneath it as cut", "Te, with As at 0.41 Å and Zr at 0.90 Å beneath it as cut"]}, "method": {"name": "r²SCAN on a slab", "program": "dft", "known_error": "In our r²SCAN tests, work functions were 0.2 eV too low on average and up to 0.7 (37 faces of 16 crystals), and five elements' mean surface energies within 21% of measurement; compounds' are untested."}, "notes": ["The surface stress is rough: in our test on one face of a metal, it went from 0.8 to 1.9 N/m with the mesh and the thickness.", "The cut breaks 3.7 Hf–Te (3.03 Å) and 3.7 Zr–Te (3.04 Å) bonds per nm², for the two new faces together.", "The slab's two sides differ, so its energy and stress are their means, and any pair of numbers is in the order of the terminations.", "The slab is bare and stoichiometric. A learned potential (PET-OMat) chose its cut and starting positions, from which r²SCAN relaxed it, with its middle held. A reconstruction may have been missed, and no other thickness was tried.", "The values leave out spin–orbit coupling."], "caution": "Some of these results are doubtful; see the notes after them.", "structure": {"cell": {"a": 3.763, "b": 5.68, "c": 13.36}, "sites": [["Hf", "2a", 0, 0, 0], ["Zr", "2a", 0, 0, 0.2492], ["As", "4d", 0, 0.2817, 0.6236], ["Te", "2b", 0, 0.5, 0.3306], ["Te", "2b", 0, 0.5, 0.9212]], "relaxed_in": "r²SCAN", "starting_structure": "a calculated one from the Open Quantum Materials Database", "slab": {"atoms": 18, "thickness_A": 15.7, "surface_cell": {"a": 3.76, "b": 7.5, "gamma": 75.5}}}, "values": {"mean_surface_energy_J_per_m2": 0.35, "work_function_eV": [5.11, 5.06], "mean_tensile_surface_stress_averaged_over_directions_N_per_m": 1.2, "outer_atoms_move_out_from_slab_middle_A": [{"Te": 0.15}, {"Te": 0.13}]}, "ground_state": {"method": "r²SCAN", "program": "dft", "energy_above_hull_meV_per_atom": 18, "magnetic_order": "none"}, "notes_on_the_results": {"notes": ["The atoms of so soft a crystal can stay where the learned potential left them, with forces under the limit, so the outer atoms' moves are unsure.", "The remaining notes are on the crystal's structure and ground state.", "Spin–orbit coupling takes the ground state's density of states at the Fermi level from 0.12 to 0.08 per eV per atom."]}, "run_times": {"this_property": ["The learned potential PET-OMat, first guess at the structure, which DFT may not use (6 atoms): 8 s on 4 vCPUs (Intel Xeon).", "The learned potential PET-OMat, screening and relaxations of candidate slabs, 3 runs (at most 112 atoms): from 46 s (1 face) to 2.6 min (13 faces) on 16 vCPUs, summing to 4.2 min.", "r²SCAN relaxation in a fixed cell, 3 runs (cell with vacuum, 6 steps): from 32 s (18 atoms, 50 k-points) to 56 s (24 atoms, 36 k-points) on 16 vCPUs (AMD EPYC), summing to 2.4 min.", "r²SCAN single point, 6 runs: from 27 s (6 atoms, 1,725 k-points) to 47 s (30 atoms, 75 k-points, cell with vacuum) on 16 vCPUs (AMD EPYC), summing to 3.6 min.", "Together these used 2.7 vCPU-hours.", "These runs were for 3 cuts of its faces together."]}}